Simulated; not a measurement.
{"formula": "La6CoRuSn2", "space_group": "I4/mmm", "property": "Bader charges", "method": {"name": "r²SCAN, with Bader's analysis of the density", "program": "our DFT code", "known_error": "In our tests on over 100 crystals, our DFT code's and VASP's mean charges of an element differed by 0.01 e in the median, and by about 0.3 e at most, in perchlorates, where our DFT code's match a calculation with all the electrons."}, "notes": ["A Bader charge is not an oxidation state: in a salt it's usually smaller, and in an alloy it also counts how the atoms share the space.", "Our own script averages the atoms' charges, and gives any maximum of the density on a bond between two like atoms of a non-metal or metalloid to those atoms.", "Electrons between the atoms, as in an electride, count as an atom's unless the density has a maximum there.", "The values leave out spin–orbit coupling.", "The remaining notes are on the crystal's structure and ground state.", "r²SCAN puts the magnetic metals Cr, Fe and Co too low in energy beside many of their compounds, so one that has been made can seem unstable, most of all where that element is among its competing phases."], "structure": {"cell": {"a": 7.595, "c": 10.631}, "sites": [["La", "4e", 0, 0, 0.2432], ["La", "8h", 0.2481, 0.2481, 0], ["Co", "2a", 0, 0, 0], ["Ru", "2b", 0, 0, 0.5], ["Sn", "4d", 0, 0.5, 0.25]], "relaxed_in": "r²SCAN", "starting_structure": "a calculated one from the Alexandria database"}, "values": {"mean_charges_e": {"La": 1.13, "Co": -1.34, "Ru": -1.48, "Sn": -1.98}, "mean_basin_volumes_Å3": {"La": 26.2, "Co": 19.6, "Ru": 24.9, "Sn": 52.5}}, "ground_state": {"method": "r²SCAN", "program": "our DFT code", "energy_above_hull_meV_per_atom": 68, "magnetic_order": "none"}, "run_times": {"this_property": ["Our DFT code, r²SCAN single point with Bader charges (10 atoms, 7×7×7 k-mesh): 55 s on 4 vCPUs (Intel Xeon)."]}}